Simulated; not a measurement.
{"formula": "La4AgGaO", "space_group": "Cmcm", "property": "relaxed structure and formation energy", "method": {"name": "r²SCAN", "program": "dft", "known_error": "On alloys and other crystals with few anions or none in our tests, it missed measured formation enthalpies by 0.05 eV per atom and volumes by 1.5% on average. Its competing phases and elements may have used any of our builds. Put on one zero, their energies agreed within 0.13 meV per atom in nine of ten, but about one magnetic run in fifty ended in another state."}, "notes": ["A learned potential took the relaxation's first steps, and DFT finished it. No distortion of lower symmetry was looked for, except any that an order of spins or orbitals brings, so the crystal may be unstable against one.", "The hull is built from a list of measured and predicted phases of these elements, in the same method. Most of those were relaxed by a learned potential and then loosely by DFT, which in a few left the potential's cell as it was.", "In our tests the cohesive energies of 22 transition metals missed by 0.4 eV per atom on average, and a compound carries its elements' errors in proportion.", "A label such as La1 counts that element's sites, in the structure's order.", "The formation energy is relative to double hcp La, fcc Ag, α-Ga and O₂ molecules.", "Our list of phases has no other structure of this formula, so none was compared.", "r²SCAN puts Cu's and Ag's filled d levels too high, so such a compound's gap is typically 0.6 to 1.1 eV too narrow, and can close."], "caution": "Some of these results are doubtful; see the notes after them.", "values": {"formation_energy_eV_per_atom": -1.118, "energy_above_hull_meV_per_atom": 50, "cohesive_energy_eV_per_atom": 4.59, "band_gap_eV": 0.0, "states_at_fermi_level_per_eV_per_atom": 0.27, "unenhanced_sommerfeld_coefficient_mJ_per_K2_per_mol_of_atoms": 0.63, "density_g_per_cm3": 6.44, "volume_Å3_per_atom": 27.61, "magnetic_order": "none", "dimensions_of_bonding": 3, "is_polar": false, "nearest_neighbours_Å": {"La–O": 2.51, "La–Ag": 2.88, "La–Ga": 2.98}, "neighbours": {"La1": "1 O at 2.79 Å, 3 Ga (1 at 2.98 and 2 at 3.68 Å), 2 Ag at 3.65 Å and 4 La at 3.77 Å", "La2": "1 O at 2.80 Å, 3 Ag (1 at 2.88 and 2 at 3.64 Å), 2 Ga at 3.67 Å and 4 La at 3.75 Å", "La3": "2 O at 2.51 Å (180° apart), 2 Ga at 3.13 Å, 2 Ag at 3.20 Å and 8 La at 3.55 to 3.77 Å", "Ag": "9 La (5 at 2.88 to 3.20 and 4 at 3.64 to 3.65 Å)", "Ga": "9 La (5 at 2.98 to 3.13 and 4 at 3.67 to 3.68 Å)", "O": "6 La (4 at 2.51, 1 at 2.79 and 1 at 2.80 Å) [OLa₆ octahedron, uneven bonds]"}, "shortest_distances_of_other_pairs_Å": {"Ag–Ga": 3.84}, "lowest_mixture_of_other_formulas": [{"formula": "La3Ga", "space_group": "P2_1/c", "share_of_atoms": 0.286, "formation_energy_eV_per_atom": -0.38, "structure_is_from": "our own calculations"}, {"formula": "LaAg", "space_group": "Pnma", "share_of_atoms": 0.286, "formation_energy_eV_per_atom": -0.268, "structure_is_by_analogy": true}, {"formula": "La2O3", "space_group": "P-3m1", "share_of_atoms": 0.238, "formation_energy_eV_per_atom": -3.683, "structure_is_from": "the Materials Project"}, {"formula": "La5Ga3", "space_group": "P4/ncc", "share_of_atoms": 0.191, "formation_energy_eV_per_atom": -0.557, "structure_is_from": "the Materials Project"}], "energy_above_that_mixture_meV_per_atom": 50}, "structure": {"cell": {"a": 7.109, "b": 15.296, "c": 7.11}, "sites": [["La", "4c", 0, 0.0664, 0.25], ["La", "4c", 0, 0.4319, 0.25], ["La", "8d", 0.25, 0.25, 0], ["Ag", "4c", 0, 0.6202, 0.25], ["Ga", "4c", 0, 0.8715, 0.25], ["O", "4c", 0, 0.2487, 0.25]], "relaxed_in": "r²SCAN", "before_relaxation": {"source": "a calculated one from the Alexandria database", "space_group": "Cmcm", "cell": {"a": 7.1, "b": 15.392, "c": 7.106}, "sites": [["La", "4c", 0, 0.0682, 0.25], ["La", "4c", 0, 0.4292, 0.25], ["La", "8d", 0.25, 0.25, 0], ["Ag", "4c", 0, 0.6191, 0.25], ["Ga", "4c", 0, 0.8726, 0.25], ["O", "4c", 0, 0.2488, 0.25]]}}, "notes_on_the_results": {"notes": ["The states at the Fermi level are averaged over about 0.1 eV. Its bands overlap so little that this average may be what gives it most of them, so they and the Sommerfeld coefficient are only rough.", "No lower state came from starting with parallel or opposed spins.", "It has no gap, as the valence and conduction bands overlap, by at least 0.16 eV."]}, "run_times": {"relaxation_and_ground_state": ["The learned potential PET-MAD, first guess at the structure, which DFT may not use (14 atoms): 12 s on 4 vCPUs (Intel Xeon).", "r²SCAN single point, 3 runs (14 atoms): from 16 s (96 k-points, light settings) to 37 s (36 k-points, spin-polarised) on 4 vCPUs, summing to 85 s.", "r²SCAN single point, 9 runs: from 11 s (14 atoms, 300 k-points) to 45 s (28 atoms, 48 k-points, spin-polarised, light settings) on 16 vCPUs, summing to 4.4 min.", "r²SCAN relaxation (14 atoms, 120 k-points, 6 steps): 13 s on 16 vCPUs (AMD EPYC).", "r²SCAN single point with band energies, 3 runs (14 atoms, 144 k-points): from 9 s (bands at 39 k-points) to 38 s (bands at 127 k-points) on 16 vCPUs, summing to 70 s.", "Together these used 99 vCPU-minutes."]}}